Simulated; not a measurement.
{"material": "YCu₂ on 4H-SiC(0001)", "family": "contacts to silicon carbide", "design": {"semiconductor": "4H-SiC", "face": "(0001)", "contact": "YCu2"}, "name": "YCu₂ on 4H-SiC(0001)", "semiconductor": "4H-SiC", "semiconductor_face": "(0001)", "contact": "YCu2", "contact_structure": "relaxed from COD 2310298", "contact_space_group": "Imma", "spin": "none, so any magnetic order is left out", "terminating_element": null, "segregated_element": null, "method": "Periodic cells of alternating semiconductor and contact, each with two interfaces and its own orientation of the contact, which takes the strain. The learned potential PET-MAD chose each cell's endings and arrangement. Our DFT code then relaxed all but the semiconductor's middle in r²SCAN (PAW, 480 eV). A barrier joins r²SCAN's Fermi level to the bulk's HSE06 band edges through the electrostatic potential in that middle, with spin–orbit coupling in the valence edge. It is the named face's, and the interface energy is the mean of that face's and the opposite one's. The interface energy is against the bulk semiconductor and the strained contact, whose strain energy is the learned potential's, at the chemical potentials given, which are in the middle of any range that is left free, and against the pure element for any added atoms. That with no reservoir has each cell at the potentials that favour it least, of those that the two crystals allow. A relaxation has settled once its forces are under 0.12 eV/Å and the next step promises under 0.03 eV, or once they are under 0.35 eV/Å and two steps have gained under 0.03 eV.", "check_against_measurements": {"summary": "This method failed its comparison with measurements on such contacts. Against 8 published barriers of cleanly laid or reacted contacts on bare 6H-SiC, it was 0.39 eV off (root mean square), and 0.18 eV too high on average. Seven more, on oxygen-covered 3C-SiC, were 0.71 eV too low. Over all 15, the difference between two contacts was 0.51 eV off, which is worse than the 0.41 eV of predicting none, and had the right sign in only 12 of 23 pairs that differ by 0.2 eV or more. Most compounds, and interface energies, are unchecked. The calculated gaps are 0.11 to 0.14 eV under the measured ones in Hara's thesis (Kyoto University). So these values are this method's, and aren't known to be a real contact's.", "properties": {}}, "notes": ["on this polar face the barrier is rough, as the potential's slope in the semiconductor's middle is followed in a straight line to the face", "every interface is clean and at 0 K; the search lets the outer 3 to 4 Å of each crystal mix, which for a reactive metal can take up most or all of the contact, as that may be only 11 Å thick", "the search is short and can miss the lowest arrangement, and the barriers have no image lowering or band bending", "the k-mesh is shifted to leave out the zone's centre, so states at a band's very edge aren't sampled; a negative barrier means that the Fermi level lies in the band, and its size is rough", "VASP supplied the band edges' small steps from the k-mesh to the true extrema, and the spin–orbit shift", "the search could add or remove outer atoms, so the element that meets the contact needn't be the one that usually ends this face"], "electron_barrier_eV": 1.2, "hole_barrier_eV": 1.94, "hse06_band_gap_eV": 3.14, "interface_energy_J_per_m2": 1.23, "interface_energy_with_no_reservoir_J_per_m2": 1.43, "values_are": "means over the cells", "cells_without_a_result": 0, "barrier_standard_error_eV": 0.14, "barrier_standard_error_is": "from the 0.27 eV by which such a contact's cells usually scatter", "chemical_potentials_against_the_elements_eV": {"Si": -0.36, "C": -0.36, "Y": -0.39, "Cu": -0.19}, "cells": [{"contact_face": "(101)", "contact_strains_percent": [2.8, -3.1], "area_angstrom2": 57.4, "formula": "C63Cu28Si63Y16", "electron_barrier_eV": 1.17, "hole_barrier_eV": 1.96, "interface_energy_J_per_m2": 1.27, "rough_electron_barrier_at_the_opposite_face_eV": 1.64, "k_mesh": [6, 4, 1], "largest_force_eV_per_angstrom": 0.052, "relaxation_settled": true, "thickest_mixed_layer_angstrom": 0.0, "contact_atoms": 44, "contact_atoms_over_3.6_angstrom_from_the_semiconductors": 30, "structure_from_the_learned_potential": {"lattice_angstrom": [[0.0, 5.327, 0.0], [-10.765, -2.664, 0.0], [0.791, 1.919, 36.632]], "species": ["Cu", "Cu", "Cu", "Cu", "Y", "Y", "Y", "Y", "Cu", "C", "C", "C", "C", "C", "C", "C", "Si", "Si", "Si", "Si", "Si", "Si", "Si", "C", "C", "C", "C", "C", "C", "C", "Si", "Si", "Si", "Si", "Si", "Si", "Si", "C", "C", "C", "C", "C", "C", "C", "Si", "Si", "Si", "Si", "Si", "Si", "Si", "C", "C", "C", "C", "C", "C", "C", "Si", "Si", "Si", "Si", "Si", "Si", "Si", "C", "C", "C", "C", "C", "C", "C", "Si", "Si", "Si", "Si", "Si", "Si", "Si", "C", "C", "C", "C", "C", "C", "C", "Si", "Si", "Si", "Si", "Si", "Si", "Si", "C", "C", "C", "C", "C", "C", "C", "Si", "Si", "Si", "Si", "Si", "Si", "Si", "C", "C", "C", "C", "C", "C", "C", "Si", "Si", "Si", "Si", "Si", "Si", "Si", "C", "C", "C", "C", "C", "C", "C", "Si", "Si", "Si", "Si", "Si", "Si", "Si", "Cu", "Cu", "Cu", "Y", "Y", "Y", "Y", "Cu", "Cu", "Cu", "Cu", "Cu", "Cu", "Cu", "Cu", "Y", "Y", "Y", "Y", "Cu", "Cu", "Cu", "Cu", "Cu", "Cu", "Cu", "Cu", "Y", "Y", "Y", "Y", "Cu", "Cu", "Cu", "Cu"], "cartesian_positions_angstrom": [[-2.236, 0.286, -13.878], [-5.494, 3.256, -13.787], [-7.563, 1.555, -13.739], [-0.121, 1.486, -13.733], [-10.39, 1.262, -12.348], [-4.997, 0.842, -12.371], [-7.894, -1.227, -12.338], [-2.966, 3.441, -12.27], [-1.46, 0.91, -11.731], [-4.596, 2.602, -10.471], [-3.096, -0.042, -10.453], [-6.201, -0.006, -10.433], [-9.208, 0.035, -10.424], [-1.512, 2.661, -10.423], [-7.704, 2.732, -10.351], [-10.764, -2.665, -10.362], [-4.668, -0.937, -9.833], [-6.191, 1.799, -9.813], [-10.719, -0.881, -9.793], [-3.08, 1.73, -9.777], [-1.529, 4.427, -9.761], [-9.187, 1.806, -9.752], [-7.695, -0.834, -9.668], [-4.616, -0.903, -7.915], [-6.149, 1.774, -7.892], [-3.072, 1.762, -7.89], [-10.76, -0.882, -7.881], [-1.547, 4.428, -7.876], [-9.231, 1.782, -7.854], [-7.694, -0.874, -7.81], [-4.617, 0.875, -7.27], [-3.083, 3.541, -7.261], [-1.53, 0.884, -7.254], [-6.145, 3.544, -7.244], [-10.765, 0.884, -7.242], [-9.238, -1.772, -7.224], [-7.686, 0.907, -7.223], [-1.538, 0.886, -5.355], [-9.23, -1.774, -5.336], [-10.767, 0.888, -5.347], [-6.148, 3.55, -5.349], [-7.687, 0.896, -5.336], [-3.079, 3.547, -5.36], [-4.614, 0.881, -5.364], [-10.769, -0.888, -4.724], [-7.688, -0.886, -4.725], [-9.23, 1.777, -4.721], [-4.612, -0.89, -4.729], [-6.146, 1.775, -4.725], [-1.541, 4.437, -4.73], [-3.078, 1.771, -4.733], [-10.765, -0.888, -2.836], [-7.69, -0.888, -2.836], [-9.227, 1.776, -2.836], [-4.614, -0.888, -2.836], [-6.152, 1.776, -2.836], [-1.538, 4.44, -2.836], [-3.076, 1.776, -2.836], [-9.227, 0.0, -2.205], [-6.152, 0.0, -2.205], [-7.69, 2.664, -2.205], [-3.076, 0.0, -2.205], [-4.614, 2.664, -2.205], [0.0, 0.0, -2.205], [-1.538, 2.664, -2.205], [-9.227, 0.0, -0.312], [-6.152, 0.0, -0.312], [-7.69, 2.664, -0.312], [-3.076, 0.0, -0.312], [-4.614, 2.664, -0.312], [0.0, 0.0, -0.312], [-1.538, 2.664, -0.312], [-10.765, -0.888, 0.312], [-7.69, -0.888, 0.312], [-9.227, 1.776, 0.312], [-4.614, -0.888, 0.312], [-6.152, 1.776, 0.312], [-1.538, 4.44, 0.312], [-3.076, 1.776, 0.312], [-10.765, -0.888, 2.199], [-7.69, -0.888, 2.199], [-9.227, 1.776, 2.199], [-4.614, -0.888, 2.199], [-6.152, 1.776, 2.199], [-1.538, 4.44, 2.199], [-3.076, 1.776, 2.199], [-1.538, 0.888, 2.83], [-9.227, -1.776, 2.83], [-10.765, 0.888, 2.83], [-6.152, 3.552, 2.83], [-7.69, 0.888, 2.83], [-3.076, 3.552, 2.83], [-4.614, 0.888, 2.83], [-1.54, 0.892, 4.725], [-9.222, -1.771, 4.727], [-10.767, 0.895, 4.725], [-6.146, 3.549, 4.735], [-7.686, 0.886, 4.73], [-3.078, 3.552, 4.732], [-4.614, 0.888, 4.734], [-10.767, -0.882, 5.332], [-7.68, -0.891, 5.352], [-9.223, 1.78, 5.335], [-4.612, -0.885, 5.36], [-6.152, 1.772, 5.357], [-1.545, 4.444, 5.342], [-3.077, 1.775, 5.352], [-0.005, 1.784, 7.22], [-9.223, 1.779, 7.226], [-1.551, 4.449, 7.238], [-3.078, 1.78, 7.254], [-7.676, -0.898, 7.258], [-6.152, 1.768, 7.261], [-4.61, -0.878, 7.266], [-0.004, 5.331, 7.821], [-9.223, -0.002, 7.824], [-1.541, 2.678, 7.856], [-4.618, 2.669, 7.871], [-7.689, 2.648, 7.883], [-3.076, 0.013, 7.9], [-6.146, -0.001, 7.904], [-0.007, 5.327, 9.696], [-9.22, -0.016, 9.7], [-4.625, 2.672, 9.751], [-1.539, 2.697, 9.775], [-7.698, 2.62, 9.824], [-3.076, 0.028, 9.849], [-6.141, -0.008, 9.854], [-10.762, -0.881, 10.307], [-9.282, 1.734, 10.379], [-7.693, -0.922, 10.396], [-1.519, 4.468, 10.42], [-3.083, 1.841, 10.439], [-4.6, -0.911, 10.469], [-6.131, 1.779, 10.494], [-0.109, 0.245, 12.044], [-9.118, -0.249, 12.059], [-4.572, 2.693, 12.23], [-2.952, 0.277, 12.948], [-8.242, 2.451, 13.093], [-6.17, -0.272, 13.081], [-0.78, 3.008, 13.3], [-5.633, 2.136, 14.393], [-3.55, 3.317, 14.399], [-0.262, 0.46, 14.44], [-8.853, -0.374, 14.451], [-7.483, 3.219, 15.645], [-2.148, 1.7, 15.579], [-9.578, 1.624, 15.661], [-4.288, 0.252, 15.529], [-7.026, 0.5, 16.645], [-1.673, 4.414, 16.622], [-4.708, 2.927, 17.014], [-10.071, -1.08, 16.979], [-2.115, 1.763, 18.061], [-7.513, 3.119, 18.108], [-4.199, 0.257, 18.042], [-9.59, 1.589, 18.119], [-6.09, 1.423, 19.255], [-0.748, 0.044, 19.272], [-8.202, -0.122, 19.297], [-2.835, 3.879, 19.275], [-5.64, -1.24, 20.325], [-0.228, 2.69, 20.256], [-3.296, 1.24, 20.694], [-8.683, 2.486, 20.759], [-0.69, -0.009, 21.788], [-6.078, 1.453, 21.701], [-2.836, 3.921, 21.758], [-8.188, -0.203, 21.774]]}, "structure_relaxed_in_r2scan": {"lattice_angstrom": [[0.0, 5.327, 0.0], [-10.765, -2.664, 0.0], [0.775, 1.943, 36.698]], "species": ["Cu", "Cu", "Cu", "Cu", "Y", "Y", "Y", "Y", "Cu", "C", "C", "C", "C", "C", "C", "C", "Si", "Si", "Si", "Si", "Si", "Si", "Si", "C", "C", "C", "C", "C", "C", "C", "Si", "Si", "Si", "Si", "Si", "Si", "Si", "C", "C", "C", "C", "C", "C", "C", "Si", "Si", "Si", "Si", "Si", "Si", "Si", "C", "C", "C", "C", "C", "C", "C", "Si", "Si", "Si", "Si", "Si", "Si", "Si", "C", "C", "C", "C", "C", "C", "C", "Si", "Si", "Si", "Si", "Si", "Si", "Si", "C", "C", "C", "C", "C", "C", "C", "Si", "Si", "Si", "Si", "Si", "Si", "Si", "C", "C", "C", "C", "C", "C", "C", "Si", "Si", "Si", "Si", "Si", "Si", "Si", "C", "C", "C", "C", "C", "C", "C", "Si", "Si", "Si", "Si", "Si", "Si", "Si", "C", "C", "C", "C", "C", "C", "C", "Si", "Si", "Si", "Si", "Si", "Si", "Si", "Cu", "Cu", "Cu", "Y", "Y", "Y", "Y", "Cu", "Cu", "Cu", "Cu", "Cu", "Cu", "Cu", "Cu", "Y", "Y", "Y", "Y", "Cu", "Cu", "Cu", "Cu", "Cu", "Cu", "Cu", "Cu", "Y", "Y", "Y", "Y", "Cu", "Cu", "Cu", "Cu"], "cartesian_positions_angstrom": [[-2.224, 0.304, -13.888], [-5.436, 3.28, -13.847], [-7.528, 1.604, -13.788], [-0.135, 1.551, -13.743], [-10.321, 1.35, -12.366], [-4.976, 0.867, -12.358], [-7.86, -1.177, -12.344], [-2.932, 3.471, -12.217], [-1.425, 0.916, -11.755], [-4.595, 2.61, -10.478], [-3.092, -0.04, -10.439], [-6.197, -0.013, -10.444], [-9.204, 0.035, -10.438], [-1.514, 2.644, -10.413], [-7.708, 2.725, -10.364], [-10.776, -2.66, -10.357], [-4.667, -0.935, -9.824], [-6.198, 1.795, -9.822], [-10.712, -0.876, -9.784], [-3.086, 1.731, -9.77], [-1.525, 4.423, -9.749], [-9.187, 1.806, -9.753], [-7.697, -0.84, -9.678], [-4.62, -0.904, -7.906], [-6.152, 1.774, -7.897], [-3.076, 1.761, -7.881], [-10.759, -0.884, -7.874], [-1.549, 4.425, -7.864], [-9.233, 1.78, -7.855], [-7.695, -0.876, -7.821], [-4.623, 0.876, -7.267], [-3.086, 3.541, -7.255], [-1.532, 0.884, -7.253], [-6.15, 3.543, -7.248], [-10.766, 0.882, -7.239], [-9.237, -1.774, -7.227], [-7.688, 0.903, -7.23], [-1.539, 0.885, -5.353], [-9.231, -1.775, -5.337], [-10.768, 0.887, -5.343], [-6.15, 3.548, -5.35], [-7.689, 0.894, -5.339], [-3.081, 3.546, -5.355], [-4.616, 0.881, -5.361], [-10.769, -0.889, -4.723], [-7.689, -0.888, -4.726], [-9.23, 1.777, -4.721], [-4.615, -0.891, -4.728], [-6.149, 1.774, -4.725], [-1.541, 4.436, -4.729], [-3.079, 1.771, -4.732], [-10.765, -0.888, -2.836], [-7.69, -0.888, -2.836], [-9.227, 1.776, -2.836], [-4.614, -0.888, -2.836], [-6.152, 1.776, -2.836], [-1.538, 4.44, -2.836], [-3.076, 1.776, -2.836], [-9.227, 0.0, -2.205], [-6.152, 0.0, -2.205], [-7.69, 2.664, -2.205], [-3.076, 0.0, -2.205], [-4.614, 2.664, -2.205], [0.0, 0.0, -2.205], [-1.538, 2.664, -2.205], [-9.227, 0.0, -0.312], [-6.152, 0.0, -0.312], [-7.69, 2.664, -0.312], [-3.076, 0.0, -0.312], [-4.614, 2.664, -0.312], [0.0, 0.0, -0.312], [-1.538, 2.664, -0.312], [-10.765, -0.888, 0.312], [-7.69, -0.888, 0.312], [-9.227, 1.776, 0.312], [-4.614, -0.888, 0.312], [-6.152, 1.776, 0.312], [-1.538, 4.44, 0.312], [-3.076, 1.776, 0.312], [-10.765, -0.888, 2.199], [-7.69, -0.888, 2.199], [-9.227, 1.776, 2.199], [-4.614, -0.888, 2.199], [-6.152, 1.776, 2.199], [-1.538, 4.44, 2.199], [-3.076, 1.776, 2.199], [-1.538, 0.888, 2.83], [-9.227, -1.776, 2.83], [-10.765, 0.888, 2.83], [-6.152, 3.552, 2.83], [-7.69, 0.888, 2.83], [-3.076, 3.552, 2.83], [-4.614, 0.888, 2.83], [-1.542, 0.889, 4.722], [-9.226, -1.773, 4.723], [-10.769, 0.893, 4.721], [-6.147, 3.548, 4.732], [-7.687, 0.884, 4.724], [-3.081, 3.549, 4.729], [-4.614, 0.886, 4.73], [-10.77, -0.883, 5.333], [-7.684, -0.893, 5.349], [-9.224, 1.776, 5.333], [-4.613, -0.886, 5.358], [-6.152, 1.77, 5.352], [-1.547, 4.441, 5.342], [-3.077, 1.773, 5.354], [-0.007, 1.781, 7.213], [-9.225, 1.773, 7.213], [-1.55, 4.445, 7.231], [-3.077, 1.774, 7.255], [-7.682, -0.9, 7.247], [-6.153, 1.766, 7.25], [-4.612, -0.882, 7.262], [-0.001, 5.327, 7.816], [-9.229, -0.005, 7.828], [-1.538, 2.675, 7.863], [-4.62, 2.665, 7.865], [-7.694, 2.644, 7.875], [-3.074, 0.004, 7.904], [-6.152, -0.004, 7.897], [-0.001, 5.324, 9.677], [-9.231, -0.014, 9.702], [-4.629, 2.671, 9.746], [-1.538, 2.689, 9.771], [-7.7, 2.624, 9.789], [-3.073, 0.014, 9.846], [-6.154, -0.011, 9.828], [-10.765, -0.893, 10.342], [-9.278, 1.745, 10.401], [-7.702, -0.932, 10.394], [-1.5, 4.462, 10.424], [-3.084, 1.833, 10.434], [-4.614, -0.899, 10.467], [-6.152, 1.773, 10.467], [-0.118, 0.277, 12.136], [-9.045, -0.282, 12.139], [-4.602, 2.651, 12.233], [-2.939, 0.278, 12.913], [-8.289, 2.425, 13.148], [-6.166, -0.294, 13.096], [-0.701, 3.013, 13.366], [-5.622, 2.11, 14.422], [-3.536, 3.317, 14.395], [-0.29, 0.438, 14.528], [-8.79, -0.38, 14.531], [-7.428, 3.201, 15.679], [-2.152, 1.708, 15.6], [-9.57, 1.62, 15.709], [-4.25, 0.239, 15.534], [-6.975, 0.466, 16.71], [-1.648, 4.409, 16.715], [-4.674, 2.92, 17.013], [-10.054, -1.08, 17.052], [-2.096, 1.772, 18.083], [-7.484, 3.116, 18.125], [-4.212, 0.255, 18.051], [-9.585, 1.564, 18.155], [-6.09, 1.468, 19.318], [-0.724, 0.078, 19.327], [-8.23, -0.128, 19.361], [-2.858, 3.904, 19.317], [-5.66, -1.188, 20.336], [-0.251, 2.712, 20.323], [-3.319, 1.289, 20.697], [-8.7, 2.518, 20.78], [-0.705, 0.035, 21.838], [-6.075, 1.514, 21.775], [-2.829, 3.959, 21.804], [-8.244, -0.167, 21.859]]}}, {"contact_face": "(011)", "contact_strains_percent": [4.9, -2.1], "area_angstrom2": 65.5, "formula": "C72Cu31Si73Y20", "electron_barrier_eV": 1.26, "hole_barrier_eV": 1.87, "interface_energy_J_per_m2": 1.25, "rough_electron_barrier_at_the_opposite_face_eV": 1.41, "k_mesh": [6, 2, 1], "largest_force_eV_per_angstrom": 0.082, "relaxation_settled": true, "thickest_mixed_layer_angstrom": 0.3, "contact_atoms": 51, "contact_atoms_over_3.6_angstrom_from_the_semiconductors": 35, "structure_from_the_learned_potential": {"lattice_angstrom": [[0.0, 5.327, 0.0], [-12.303, 0.0, 0.0], [-4.742, -0.755, 37.654]], "species": ["Cu", "Cu", "Cu", "Cu", "Y", "Y", "Y", "Cu", "Cu", "Cu", "Y", "Y", "Y", "Y", "Y", "Cu", "C", "C", "C", "C", "C", "C", "C", "C", "Si", "Si", "Si", "Si", "Si", "Si", "Si", "Si", "C", "C", "C", "C", "C", "C", "C", "C", "Si", "Si", "Si", "Si", "Si", "Si", "Si", "Si", "C", "C", "C", "C", "C", "C", "C", "C", "Si", "Si", "Si", "Si", "Si", "Si", "Si", "Si", "C", "C", "C", "C", "C", "C", "C", "C", "Si", "Si", "Si", "Si", "Si", "Si", "Si", "Si", "C", "C", "C", "C", "C", "C", "C", "C", "Si", "Si", "Si", "Si", "Si", "Si", "Si", "Si", "C", "C", "C", "C", "C", "C", "C", "C", "Si", "Si", "Si", "Si", "Si", "Si", "Si", "Si", "C", "C", "C", "C", "C", "C", "C", "C", "Si", "Si", "Si", "Si", "Si", "Si", "Si", "Si", "C", "C", "C", "C", "C", "C", "C", "C", "Si", "Si", "Si", "Si", "Si", "Si", "Si", "Si", "C", "C", "C", "C", "C", "C", "C", "C", "Si", "Si", "Si", "Si", "Si", "Si", "Si", "Si", "Cu", "Cu", "Si", "Cu", "Cu", "Y", "Y", "Cu", "Y", "Cu", "Y", "Y", "Cu", "Cu", "Y", "Cu", "Cu", "Cu", "Cu", "Cu", "Cu", "Cu", "Cu", "Cu", "Y", "Y", "Y", "Y", "Y", "Y", "Cu", "Cu", "Cu", "Cu", "Cu", "Cu"], "cartesian_positions_angstrom": [[-11.599, 1.461, -15.571], [-3.284, 3.239, -15.495], [-7.335, 5.313, -15.137], [-5.716, 3.247, -15.072], [-8.636, 2.839, -15.14], [-0.27, 4.158, -14.82], [-4.467, 0.649, -14.719], [-1.637, 1.478, -14.57], [-9.834, 0.216, -14.386], [-2.45, 0.504, -12.467], [-11.903, 1.28, -12.414], [-7.736, 0.912, -12.387], [-2.844, 3.233, -12.371], [-6.077, 3.581, -12.32], [-9.632, 3.707, -12.115], [-4.798, 0.901, -11.872], [-7.715, 2.653, -10.472], [-3.063, 5.306, -10.453], [-4.594, 2.652, -10.441], [-1.519, 2.65, -10.424], [-6.164, 5.309, -10.422], [-9.248, 5.321, -10.408], [-10.816, 2.67, -10.37], [-12.286, 0.055, -10.351], [-1.49, 4.45, -9.83], [-9.273, 1.755, -9.776], [-4.592, 4.43, -9.789], [-6.156, 1.765, -9.786], [-7.706, 4.425, -9.776], [-3.044, 1.747, -9.774], [-10.827, 4.476, -9.711], [-0.029, 1.806, -9.681], [-1.541, 4.435, -7.898], [-6.156, 1.775, -7.898], [-4.611, 4.43, -7.899], [-9.227, 1.778, -7.88], [-3.076, 1.766, -7.884], [-7.688, 4.433, -7.886], [-10.763, 4.442, -7.838], [-0.007, 1.784, -7.813], [-3.069, 3.546, -7.26], [-4.613, 0.882, -7.259], [-7.69, 0.885, -7.254], [-6.148, 3.548, -7.257], [-1.546, 0.874, -7.235], [-9.224, 3.548, -7.238], [-0.012, 3.562, -7.219], [-10.763, 0.894, -7.219], [-12.306, 3.558, -5.334], [-1.542, 0.884, -5.343], [-9.224, 3.551, -5.347], [-10.761, 0.892, -5.336], [-6.15, 3.549, -5.36], [-7.688, 0.886, -5.359], [-3.076, 3.549, -5.359], [-4.616, 0.884, -5.362], [-10.764, 4.441, -4.72], [-12.306, 1.776, -4.721], [-7.686, 4.438, -4.727], [-9.223, 1.776, -4.721], [-4.613, 4.436, -4.731], [-6.151, 1.773, -4.73], [-1.542, 4.439, -4.72], [-3.079, 1.774, -4.728], [-10.765, 4.44, -2.836], [-12.303, 1.776, -2.836], [-7.69, 4.44, -2.836], [-9.227, 1.776, -2.836], [-4.614, 4.44, -2.836], [-6.152, 1.776, -2.836], [-1.538, 4.44, -2.836], [-3.076, 1.776, -2.836], [-9.227, 5.327, -2.205], [-10.765, 2.664, -2.205], [-6.152, 5.327, -2.205], [-7.69, 2.664, -2.205], [-3.076, 5.327, -2.205], [-4.614, 2.664, -2.205], [0.0, 0.0, -2.205], [-1.538, 2.664, -2.205], [-9.227, 5.327, -0.312], [-10.765, 2.664, -0.312], [-6.152, 5.327, -0.312], [-7.69, 2.664, -0.312], [-3.076, 5.327, -0.312], [-4.614, 2.664, -0.312], [0.0, 0.0, -0.312], [-1.538, 2.664, -0.312], [-10.765, 4.44, 0.312], [-12.303, 1.776, 0.312], [-7.69, 4.44, 0.312], [-9.227, 1.776, 0.312], [-4.614, 4.44, 0.312], [-6.152, 1.776, 0.312], [-1.538, 4.44, 0.312], [-3.076, 1.776, 0.312], [-10.765, 4.44, 2.199], [-12.303, 1.776, 2.199], [-7.69, 4.44, 2.199], [-9.227, 1.776, 2.199], [-4.614, 4.44, 2.199], [-6.152, 1.776, 2.199], [-1.538, 4.44, 2.199], [-3.076, 1.776, 2.199], [-12.303, 3.552, 2.83], [-1.538, 0.888, 2.83], [-9.227, 3.552, 2.83], [-10.765, 0.888, 2.83], [-6.152, 3.552, 2.83], [-7.69, 0.888, 2.83], [-3.076, 3.552, 2.83], [-4.614, 0.888, 2.83], [-12.298, 3.548, 4.73], [-1.54, 0.884, 4.734], [-9.227, 3.551, 4.731], [-10.767, 0.89, 4.732], [-6.154, 3.557, 4.726], [-7.688, 0.89, 4.727], [-3.075, 3.554, 4.726], [-4.612, 0.895, 4.729], [-10.76, 4.442, 5.35], [-12.31, 1.772, 5.354], [-7.692, 4.444, 5.35], [-9.224, 1.772, 5.348], [-4.616, 4.444, 5.338], [-6.151, 1.783, 5.344], [-1.532, 4.428, 5.347], [-3.075, 1.784, 5.354], [-4.619, 4.453, 7.226], [-1.525, 4.416, 7.241], [-6.154, 1.793, 7.236], [-9.222, 1.77, 7.245], [-10.754, 4.44, 7.247], [-7.691, 4.451, 7.25], [-0.011, 1.764, 7.256], [-3.077, 1.79, 7.261], [-3.062, 5.32, 7.821], [-10.767, 2.656, 7.837], [-6.153, 0.022, 7.86], [-7.688, 2.675, 7.864], [-12.302, 5.308, 7.868], [-4.63, 2.688, 7.871], [-9.222, 5.33, 7.896], [-1.536, 2.654, 7.916], [-3.044, 5.318, 9.674], [-10.776, 2.641, 9.713], [-7.691, 2.681, 9.752], [-6.151, 0.039, 9.761], [-0.005, 5.28, 9.757], [-4.653, 2.712, 9.792], [-9.222, 5.328, 9.859], [-1.544, 2.632, 9.912], [-4.578, 4.539, 10.353], [-3.155, 1.731, 10.346], [-9.249, 1.824, 10.39], [-10.773, 4.373, 10.401], [-12.229, 1.708, 10.433], [-7.637, 4.446, 10.45], [-6.179, 1.785, 10.472], [-1.57, 4.457, 10.49], [-7.957, 2.811, 12.164], [-12.153, 5.08, 12.183], [-4.003, 0.883, 12.424], [-10.584, 2.936, 12.566], [-6.33, 1.144, 12.908], [-9.217, 0.17, 12.937], [-1.348, 2.233, 12.956], [-2.198, 4.826, 13.002], [-5.193, 3.63, 13.181], [-10.958, 1.932, 14.915], [-12.183, 4.62, 15.013], [-8.125, 2.757, 15.095], [-6.841, 0.101, 15.107], [-2.752, 3.638, 15.165], [-3.981, 0.897, 15.249], [-1.014, 1.992, 15.926], [-5.193, 3.707, 16.062], [-9.264, 0.221, 15.908], [-1.947, 5.329, 17.142], [-6.132, 1.686, 17.101], [-10.181, 3.524, 17.004], [-0.251, 3.653, 17.761], [-4.382, 5.38, 17.976], [-8.502, 1.856, 17.913], [-3.141, 2.71, 17.943], [-7.302, 4.504, 17.991], [-11.311, 0.97, 17.87], [-1.864, 5.105, 20.138], [-6.078, 1.719, 20.06], [-10.235, 3.554, 19.978], [-4.796, 4.37, 20.147], [-8.906, 0.885, 20.167], [-0.77, 2.413, 19.761], [-3.186, 2.546, 20.709], [-7.176, 4.496, 20.95], [-11.327, 0.905, 20.843]]}, "structure_relaxed_in_r2scan": {"lattice_angstrom": [[0.0, 5.327, 0.0], [-12.303, 0.0, 0.0], [-4.711, -0.7, 37.765]], "species": ["Cu", "Cu", "Cu", "Cu", "Y", "Y", "Y", "Cu", "Cu", "Cu", "Y", "Y", "Y", "Y", "Y", "Cu", "C", "C", "C", "C", "C", "C", "C", "C", "Si", "Si", "Si", "Si", "Si", "Si", "Si", "Si", "C", "C", "C", "C", "C", "C", "C", "C", "Si", "Si", "Si", "Si", "Si", "Si", "Si", "Si", "C", "C", "C", "C", "C", "C", "C", "C", "Si", "Si", "Si", "Si", "Si", "Si", "Si", "Si", "C", "C", "C", "C", "C", "C", "C", "C", "Si", "Si", "Si", "Si", "Si", "Si", "Si", "Si", "C", "C", "C", "C", "C", "C", "C", "C", "Si", "Si", "Si", "Si", "Si", "Si", "Si", "Si", "C", "C", "C", "C", "C", "C", "C", "C", "Si", "Si", "Si", "Si", "Si", "Si", "Si", "Si", "C", "C", "C", "C", "C", "C", "C", "C", "Si", "Si", "Si", "Si", "Si", "Si", "Si", "Si", "C", "C", "C", "C", "C", "C", "C", "C", "Si", "Si", "Si", "Si", "Si", "Si", "Si", "Si", "C", "C", "C", "C", "C", "C", "C", "C", "Si", "Si", "Si", "Si", "Si", "Si", "Si", "Si", "Cu", "Cu", "Si", "Cu", "Cu", "Y", "Y", "Cu", "Y", "Cu", "Y", "Y", "Cu", "Cu", "Y", "Cu", "Cu", "Cu", "Cu", "Cu", "Cu", "Cu", "Cu", "Cu", "Y", "Y", "Y", "Y", "Y", "Y", "Cu", "Cu", "Cu", "Cu", "Cu", "Cu"], "cartesian_positions_angstrom": [[-11.564, 1.692, -15.379], [-3.341, 3.255, -15.499], [-7.365, 5.354, -15.13], [-5.744, 3.258, -15.086], [-8.646, 2.881, -15.196], [-0.427, 4.348, -14.978], [-4.463, 0.661, -14.806], [-1.647, 1.666, -14.562], [-9.857, 0.271, -14.397], [-2.498, 0.502, -12.568], [-11.992, 1.327, -12.412], [-7.794, 0.95, -12.389], [-2.87, 3.24, -12.292], [-6.104, 3.601, -12.33], [-9.672, 3.75, -12.144], [-4.812, 0.909, -11.896], [-7.704, 2.655, -10.462], [-3.06, 5.298, -10.467], [-4.597, 2.636, -10.45], [-1.503, 2.634, -10.419], [-6.154, 5.315, -10.429], [-9.222, 5.324, -10.401], [-10.8, 2.652, -10.382], [-12.271, 0.039, -10.36], [-1.475, 4.442, -9.836], [-9.261, 1.758, -9.77], [-4.591, 4.426, -9.793], [-6.161, 1.764, -9.776], [-7.698, 4.426, -9.775], [-3.033, 1.728, -9.776], [-10.813, 4.472, -9.719], [-0.01, 1.785, -9.682], [-1.536, 4.432, -7.899], [-6.151, 1.769, -7.888], [-4.607, 4.425, -7.897], [-9.221, 1.772, -7.873], [-3.072, 1.759, -7.886], [-7.68, 4.428, -7.879], [-10.756, 4.434, -7.842], [0.001, 1.777, -7.819], [-3.064, 3.541, -7.263], [-4.61, 0.878, -7.259], [-7.687, 0.88, -7.249], [-6.145, 3.543, -7.252], [-1.539, 0.871, -7.238], [-9.219, 3.543, -7.237], [-0.004, 3.556, -7.227], [-10.758, 0.887, -7.223], [-12.304, 3.554, -5.337], [-1.54, 0.881, -5.345], [-9.222, 3.548, -5.344], [-10.759, 0.887, -5.336], [-6.147, 3.546, -5.356], [-7.686, 0.883, -5.353], [-3.074, 3.546, -5.36], [-4.613, 0.881, -5.36], [-10.762, 4.438, -4.721], [-12.304, 1.774, -4.723], [-7.685, 4.436, -4.725], [-9.222, 1.774, -4.721], [-4.611, 4.434, -4.729], [-6.149, 1.77, -4.728], [-1.54, 4.436, -4.722], [-3.076, 1.772, -4.728], [-10.765, 4.44, -2.836], [-12.303, 1.776, -2.836], [-7.69, 4.44, -2.836], [-9.227, 1.776, -2.836], [-4.614, 4.44, -2.836], [-6.152, 1.776, -2.836], [-1.538, 4.44, -2.836], [-3.076, 1.776, -2.836], [-9.227, 5.327, -2.205], [-10.765, 2.664, -2.205], [-6.152, 5.327, -2.205], [-7.69, 2.664, -2.205], [-3.076, 5.327, -2.205], [-4.614, 2.664, -2.205], [0.0, 0.0, -2.205], [-1.538, 2.664, -2.205], [-9.227, 5.327, -0.312], [-10.765, 2.664, -0.312], [-6.152, 5.327, -0.312], [-7.69, 2.664, -0.312], [-3.076, 5.327, -0.312], [-4.614, 2.664, -0.312], [0.0, 0.0, -0.312], [-1.538, 2.664, -0.312], [-10.765, 4.44, 0.312], [-12.303, 1.776, 0.312], [-7.69, 4.44, 0.312], [-9.227, 1.776, 0.312], [-4.614, 4.44, 0.312], [-6.152, 1.776, 0.312], [-1.538, 4.44, 0.312], [-3.076, 1.776, 0.312], [-10.765, 4.44, 2.199], [-12.303, 1.776, 2.199], [-7.69, 4.44, 2.199], [-9.227, 1.776, 2.199], [-4.614, 4.44, 2.199], [-6.152, 1.776, 2.199], [-1.538, 4.44, 2.199], [-3.076, 1.776, 2.199], [-12.303, 3.552, 2.83], [-1.538, 0.888, 2.83], [-9.227, 3.552, 2.83], [-10.765, 0.888, 2.83], [-6.152, 3.552, 2.83], [-7.69, 0.888, 2.83], [-3.076, 3.552, 2.83], [-4.614, 0.888, 2.83], [-12.298, 3.545, 4.728], [-1.538, 0.88, 4.728], [-9.225, 3.548, 4.728], [-10.767, 0.886, 4.728], [-6.154, 3.552, 4.723], [-7.689, 0.886, 4.722], [-3.076, 3.55, 4.723], [-4.612, 0.891, 4.723], [-10.76, 4.439, 5.349], [-12.31, 1.769, 5.352], [-7.689, 4.442, 5.351], [-9.225, 1.769, 5.346], [-4.616, 4.442, 5.34], [-6.151, 1.776, 5.343], [-1.534, 4.425, 5.347], [-3.072, 1.778, 5.35], [-4.617, 4.442, 7.22], [-1.529, 4.413, 7.238], [-6.154, 1.778, 7.228], [-9.223, 1.767, 7.239], [-10.756, 4.437, 7.245], [-7.688, 4.445, 7.25], [-0.008, 1.76, 7.251], [-3.073, 1.775, 7.245], [-3.068, 5.31, 7.837], [-10.767, 2.653, 7.84], [-6.145, 0.008, 7.876], [-7.684, 2.665, 7.857], [-12.305, 5.304, 7.868], [-4.624, 2.673, 7.857], [-9.221, 5.327, 7.893], [-1.539, 2.647, 7.91], [-3.056, 5.302, 9.692], [-10.77, 2.644, 9.709], [-7.68, 2.668, 9.742], [-6.139, 0.019, 9.778], [-0.0, 5.282, 9.763], [-4.634, 2.681, 9.741], [-9.221, 5.332, 9.851], [-1.543, 2.63, 9.895], [-4.576, 4.471, 10.412], [-3.149, 1.72, 10.35], [-9.242, 1.832, 10.385], [-10.765, 4.377, 10.41], [-12.237, 1.719, 10.441], [-7.646, 4.433, 10.428], [-6.147, 1.786, 10.469], [-1.575, 4.451, 10.478], [-7.975, 2.836, 12.169], [-12.15, 5.094, 12.203], [-3.96, 1.08, 12.472], [-10.582, 2.966, 12.613], [-6.282, 1.262, 12.915], [-9.202, 0.193, 12.91], [-1.3, 2.242, 13.014], [-2.202, 4.857, 12.974], [-5.198, 3.778, 13.212], [-10.978, 1.885, 14.893], [-12.15, 4.592, 15.065], [-8.161, 2.749, 15.095], [-6.865, 0.122, 15.126], [-2.744, 3.705, 15.184], [-3.968, 1.007, 15.264], [-1.012, 2.015, 15.965], [-5.178, 3.759, 16.08], [-9.276, 0.21, 15.881], [-1.935, 5.379, 17.191], [-6.116, 1.738, 17.162], [-10.165, 3.538, 17.087], [-0.239, 3.694, 17.834], [-4.364, 5.445, 17.99], [-8.476, 1.854, 17.943], [-3.15, 2.764, 17.969], [-7.298, 4.483, 17.967], [-11.28, 0.977, 17.886], [-1.946, 5.151, 20.173], [-6.09, 1.616, 20.186], [-10.251, 3.525, 20.045], [-4.919, 4.226, 19.984], [-8.956, 0.836, 20.124], [-0.806, 2.41, 19.786], [-3.206, 2.582, 20.738], [-7.288, 4.412, 20.863], [-11.349, 0.908, 20.888]]}}, {"contact_face": "(011)", "contact_strains_percent": [6.9, -3.9], "area_angstrom2": 65.5, "formula": "C72Cu33Si73Y19", "electron_barrier_eV": 1.1, "hole_barrier_eV": 2.03, "interface_energy_J_per_m2": 1.18, "rough_electron_barrier_at_the_opposite_face_eV": 1.59, "k_mesh": [4, 4, 1], "largest_force_eV_per_angstrom": 0.078, "relaxation_settled": true, "thickest_mixed_layer_angstrom": 0.4, "contact_atoms": 52, "contact_atoms_over_3.6_angstrom_from_the_semiconductors": 34, "structure_from_the_learned_potential": {"lattice_angstrom": [[-1.538, 7.991, 0.0], [-7.689, -2.664, 0.0], [2.462, 1.97, 37.627]], "species": ["Cu", "Cu", "Cu", "Y", "Y", "Cu", "Cu", "Y", "Cu", "Cu", "Cu", "Y", "Y", "Y", "Si", "Y", "Cu", "C", "C", "C", "C", "C", "C", "C", "C", "Si", "Si", "Si", "Si", "Si", "Si", "Si", "Si", "C", "C", "C", "C", "C", "C", "C", "C", "Si", "Si", "Si", "Si", "Si", "Si", "Si", "Si", "C", "C", "C", "C", "C", "C", "C", "C", "Si", "Si", "Si", "Si", "Si", "Si", "Si", "Si", "C", "C", "C", "C", "C", "C", "C", "C", "Si", "Si", "Si", "Si", "Si", "Si", "Si", "Si", "C", "C", "C", "C", "C", "C", "C", "C", "Si", "Si", "Si", "Si", "Si", "Si", "Si", "Si", "C", "C", "C", "C", "C", "C", "C", "C", "Si", "Si", "Si", "Si", "Si", "Si", "Si", "Si", "C", "C", "C", "C", "C", "C", "C", "C", "Si", "Si", "Si", "Si", "Si", "Si", "Si", "Si", "C", "C", "C", "C", "C", "C", "C", "C", "Si", "Si", "Si", "Si", "Si", "Si", "Si", "Si", "C", "C", "C", "C", "C", "C", "C", "C", "Si", "Si", "Si", "Si", "Si", "Si", "Si", "Si", "Cu", "Cu", "Cu", "Cu", "Cu", "Cu", "Y", "Y", "Y", "Y", "Y", "Y", "Cu", "Cu", "Cu", "Cu", "Cu", "Cu", "Cu", "Cu", "Cu", "Cu", "Cu", "Cu", "Y", "Y", "Y", "Y", "Y", "Y", "Cu", "Cu", "Cu", "Cu", "Cu", "Cu"], "cartesian_positions_angstrom": [[-3.726, 1.185, -15.35], [-1.925, 4.845, -15.499], [-7.38, 5.456, -15.221], [-6.364, 2.591, -15.164], [-0.867, 2.074, -14.916], [-5.659, -0.148, -14.61], [-1.885, 7.228, -14.817], [-4.574, 6.14, -14.784], [-3.402, 3.354, -14.022], [-7.144, 1.016, -12.772], [-1.513, 0.131, -12.797], [-1.761, 5.553, -12.471], [-4.198, 0.95, -12.362], [-6.399, -1.722, -12.3], [-1.583, 2.541, -12.273], [-5.832, 3.702, -12.129], [-4.578, 6.333, -11.812], [-1.539, 7.98, -10.452], [-6.136, -0.028, -10.468], [-7.692, 2.663, -10.476], [-6.138, 5.334, -10.415], [-4.619, 2.644, -10.398], [-3.075, 5.353, -10.376], [-3.088, 0.003, -10.346], [-1.562, 2.672, -10.356], [-6.178, 1.734, -9.814], [-7.714, 4.42, -9.795], [-7.697, -0.892, -9.786], [-3.065, 7.135, -9.78], [-4.616, -0.891, -9.751], [-1.534, 4.453, -9.762], [-3.09, 1.78, -9.733], [-4.553, 4.436, -9.726], [-7.686, 4.436, -7.89], [-6.16, 1.767, -7.9], [-7.689, -0.892, -7.887], [-3.069, 7.11, -7.873], [-4.624, -0.892, -7.862], [-1.536, 4.444, -7.872], [-3.081, 1.775, -7.851], [-4.614, 4.434, -7.855], [-6.157, 3.54, -7.256], [-6.154, -1.783, -7.249], [-7.687, 0.884, -7.251], [-4.609, 6.222, -7.242], [-1.538, 6.221, -7.247], [-1.536, 0.885, -7.24], [-4.625, 0.884, -7.244], [-3.071, 3.551, -7.231], [-1.537, 0.889, -5.346], [-3.074, 3.553, -5.342], [-6.154, -1.778, -5.352], [-7.689, 0.886, -5.354], [-1.536, 6.214, -5.35], [-4.613, 6.216, -5.348], [-4.617, 0.888, -5.349], [-6.152, 3.548, -5.355], [-7.69, -0.889, -4.725], [-1.535, 4.439, -4.725], [-4.615, -0.889, -4.727], [-6.153, 1.775, -4.726], [-7.689, 4.438, -4.727], [-3.074, 7.103, -4.726], [-3.077, 1.775, -4.725], [-4.616, 4.439, -4.727], [-7.69, -0.888, -2.836], [-1.538, 4.44, -2.836], [-4.614, -0.888, -2.836], [-6.152, 1.776, -2.836], [-7.69, 4.44, -2.836], [-3.076, 7.103, -2.836], [-3.076, 1.776, -2.836], [-4.614, 4.44, -2.836], [-6.152, 0.0, -2.205], [-7.69, 2.664, -2.205], [-3.076, 0.0, -2.205], [-4.614, 2.664, -2.205], [-6.152, 5.327, -2.205], [0.0, 0.0, -2.205], [-1.538, 2.664, -2.205], [-3.076, 5.327, -2.205], [-6.152, 0.0, -0.312], [-7.69, 2.664, -0.312], [-3.076, 0.0, -0.312], [-4.614, 2.664, -0.312], [-6.152, 5.327, -0.312], [0.0, 0.0, -0.312], [-1.538, 2.664, -0.312], [-3.076, 5.327, -0.312], [-7.69, -0.888, 0.312], [-1.538, 4.44, 0.312], [-4.614, -0.888, 0.312], [-6.152, 1.776, 0.312], [-7.69, 4.44, 0.312], [-3.076, 7.103, 0.312], [-3.076, 1.776, 0.312], [-4.614, 4.44, 0.312], [-7.69, -0.888, 2.199], [-1.538, 4.44, 2.199], [-4.614, -0.888, 2.199], [-6.152, 1.776, 2.199], [-7.69, 4.44, 2.199], [-3.076, 7.103, 2.199], [-3.076, 1.776, 2.199], [-4.614, 4.44, 2.199], [-1.538, 0.888, 2.83], [-3.076, 3.552, 2.83], [-6.152, -1.776, 2.83], [-7.69, 0.888, 2.83], [-1.538, 6.215, 2.83], [-4.614, 6.215, 2.83], [-4.614, 0.888, 2.83], [-6.152, 3.552, 2.83], [-1.531, 0.885, 4.735], [-3.075, 3.551, 4.724], [-6.15, -1.771, 4.728], [-7.691, 0.886, 4.731], [-1.54, 6.214, 4.728], [-4.612, 6.219, 4.732], [-4.611, 0.891, 4.724], [-6.153, 3.554, 4.728], [-7.684, -0.889, 5.361], [-1.542, 4.438, 5.348], [-4.613, -0.881, 5.348], [-6.151, 1.775, 5.341], [-7.695, 4.444, 5.34], [-3.072, 7.101, 5.361], [-3.071, 1.775, 5.344], [-4.611, 4.441, 5.341], [-7.701, 4.448, 7.23], [-4.613, 4.441, 7.232], [-6.151, 1.778, 7.232], [-3.067, 1.772, 7.235], [-4.614, -0.878, 7.244], [-1.545, 4.437, 7.243], [-7.681, -0.89, 7.271], [-3.068, 7.1, 7.272], [-7.691, 2.673, 7.835], [-6.158, 5.327, 7.834], [-4.607, 2.661, 7.848], [-3.072, 0.005, 7.872], [-1.539, 2.661, 7.871], [-6.144, 0.014, 7.883], [-3.082, 5.317, 7.883], [-9.223, 5.328, 7.906], [-7.694, 2.69, 9.709], [-6.176, 5.321, 9.708], [-4.61, 2.661, 9.729], [-3.072, 0.006, 9.766], [-1.54, 2.658, 9.764], [-3.087, 5.298, 9.826], [-6.133, 0.026, 9.825], [-9.227, 5.329, 9.865], [-1.498, 4.444, 10.374], [-4.601, -0.922, 10.373], [-4.679, 4.418, 10.386], [-6.166, 1.843, 10.39], [-3.097, 7.077, 10.432], [-7.678, -0.853, 10.434], [-7.669, 4.429, 10.449], [-3.089, 1.786, 10.476], [-3.067, -0.495, 12.196], [-1.087, 2.915, 12.209], [-6.202, 5.454, 12.307], [-7.831, 2.646, 12.322], [-5.307, 3.063, 12.344], [-3.183, 1.844, 12.873], [-3.162, 4.972, 12.903], [-5.881, 0.249, 12.918], [-0.139, 0.084, 12.945], [-6.567, 3.8, 14.782], [-3.265, -0.493, 15.029], [-1.205, 3.089, 15.04], [-4.088, 2.345, 14.992], [-1.759, 6.008, 15.266], [-6.05, -1.465, 15.35], [-5.945, 0.953, 15.829], [-3.768, 4.643, 15.827], [-0.516, 0.33, 15.832], [-7.862, 2.239, 17.003], [-5.791, 5.674, 16.992], [-2.436, 1.397, 17.053], [-4.294, 0.002, 17.835], [-2.153, 3.7, 17.803], [-7.888, 4.608, 17.572], [-5.065, 2.876, 17.787], [-3.024, 6.567, 17.842], [-7.234, -0.586, 17.939], [-8.322, 2.392, 20.065], [-6.183, 5.967, 20.006], [-2.666, 1.508, 20.137], [-9.043, 5.214, 19.862], [-5.55, 0.823, 19.834], [-3.519, 4.394, 19.698], [-5.436, 3.139, 20.586], [-3.326, 6.675, 20.65], [-7.242, -0.586, 20.891]]}, "structure_relaxed_in_r2scan": {"lattice_angstrom": [[-1.538, 7.991, 0.0], [-7.689, -2.664, 0.0], [2.412, 1.922, 37.637]], "species": ["Cu", "Cu", "Cu", "Y", "Y", "Cu", "Cu", "Y", "Cu", "Cu", "Cu", "Y", "Y", "Y", "Si", "Y", "Cu", "C", "C", "C", "C", "C", "C", "C", "C", "Si", "Si", "Si", "Si", "Si", "Si", "Si", "Si", "C", "C", "C", "C", "C", "C", "C", "C", "Si", "Si", "Si", "Si", "Si", "Si", "Si", "Si", "C", "C", "C", "C", "C", "C", "C", "C", "Si", "Si", "Si", "Si", "Si", "Si", "Si", "Si", "C", "C", "C", "C", "C", "C", "C", "C", "Si", "Si", "Si", "Si", "Si", "Si", "Si", "Si", "C", "C", "C", "C", "C", "C", "C", "C", "Si", "Si", "Si", "Si", "Si", "Si", "Si", "Si", "C", "C", "C", "C", "C", "C", "C", "C", "Si", "Si", "Si", "Si", "Si", "Si", "Si", "Si", "C", "C", "C", "C", "C", "C", "C", "C", "Si", "Si", "Si", "Si", "Si", "Si", "Si", "Si", "C", "C", "C", "C", "C", "C", "C", "C", "Si", "Si", "Si", "Si", "Si", "Si", "Si", "Si", "C", "C", "C", "C", "C", "C", "C", "C", "Si", "Si", "Si", "Si", "Si", "Si", "Si", "Si", "Cu", "Cu", "Cu", "Cu", "Cu", "Cu", "Y", "Y", "Y", "Y", "Y", "Y", "Cu", "Cu", "Cu", "Cu", "Cu", "Cu", "Cu", "Cu", "Cu", "Cu", "Cu", "Cu", "Y", "Y", "Y", "Y", "Y", "Y", "Cu", "Cu", "Cu", "Cu", "Cu", "Cu"], "cartesian_positions_angstrom": [[-3.788, 1.282, -15.446], [-1.804, 4.847, -15.483], [-7.337, 5.68, -15.411], [-6.448, 2.735, -15.151], [-0.882, 2.034, -14.895], [-5.681, -0.024, -14.654], [-1.545, 7.169, -14.628], [-4.455, 6.267, -14.85], [-3.5, 3.421, -14.171], [-7.135, 1.001, -12.823], [-1.403, 0.084, -12.702], [-1.814, 5.406, -12.46], [-4.134, 0.967, -12.424], [-6.362, -1.711, -12.294], [-1.488, 2.465, -12.25], [-5.856, 3.682, -12.102], [-4.582, 6.344, -11.845], [-1.549, 7.983, -10.446], [-6.141, -0.031, -10.459], [-7.7, 2.662, -10.477], [-6.147, 5.334, -10.42], [-4.618, 2.631, -10.413], [-3.09, 5.347, -10.363], [-3.087, -0.01, -10.355], [-1.565, 2.67, -10.352], [-6.182, 1.726, -9.819], [-7.727, 4.42, -9.795], [-7.697, -0.894, -9.784], [-3.068, 7.125, -9.772], [-4.618, -0.885, -9.749], [-1.538, 4.45, -9.754], [-3.087, 1.764, -9.742], [-4.563, 4.432, -9.73], [-7.692, 4.435, -7.889], [-6.164, 1.766, -7.9], [-7.693, -0.894, -7.882], [-3.074, 7.108, -7.867], [-4.624, -0.896, -7.86], [-1.54, 4.439, -7.868], [-3.085, 1.772, -7.857], [-4.622, 4.43, -7.858], [-6.163, 3.538, -7.255], [-6.157, -1.784, -7.247], [-7.69, 0.882, -7.25], [-4.614, 6.218, -7.244], [-1.543, 6.219, -7.244], [-1.542, 0.883, -7.241], [-4.627, 0.884, -7.246], [-3.078, 3.546, -7.236], [-1.54, 0.888, -5.346], [-3.077, 3.551, -5.344], [-6.157, -1.781, -5.35], [-7.691, 0.884, -5.352], [-1.538, 6.213, -5.348], [-4.616, 6.214, -5.347], [-4.62, 0.887, -5.349], [-6.156, 3.546, -5.354], [-7.692, -0.89, -4.725], [-1.538, 4.438, -4.726], [-4.618, -0.89, -4.728], [-6.155, 1.774, -4.726], [-7.692, 4.436, -4.726], [-3.077, 7.102, -4.726], [-3.079, 1.774, -4.726], [-4.618, 4.438, -4.727], [-7.69, -0.888, -2.836], [-1.538, 4.44, -2.836], [-4.614, -0.888, -2.836], [-6.152, 1.776, -2.836], [-7.69, 4.44, -2.836], [-3.076, 7.103, -2.836], [-3.076, 1.776, -2.836], [-4.614, 4.44, -2.836], [-6.152, 0.0, -2.205], [-7.69, 2.664, -2.205], [-3.076, 0.0, -2.205], [-4.614, 2.664, -2.205], [-6.152, 5.327, -2.205], [0.0, 0.0, -2.205], [-1.538, 2.664, -2.205], [-3.076, 5.327, -2.205], [-6.152, 0.0, -0.312], [-7.69, 2.664, -0.312], [-3.076, 0.0, -0.312], [-4.614, 2.664, -0.312], [-6.152, 5.327, -0.312], [0.0, 0.0, -0.312], [-1.538, 2.664, -0.312], [-3.076, 5.327, -0.312], [-7.69, -0.888, 0.312], [-1.538, 4.44, 0.312], [-4.614, -0.888, 0.312], [-6.152, 1.776, 0.312], [-7.69, 4.44, 0.312], [-3.076, 7.103, 0.312], [-3.076, 1.776, 0.312], [-4.614, 4.44, 0.312], [-7.69, -0.888, 2.199], [-1.538, 4.44, 2.199], [-4.614, -0.888, 2.199], [-6.152, 1.776, 2.199], [-7.69, 4.44, 2.199], [-3.076, 7.103, 2.199], [-3.076, 1.776, 2.199], [-4.614, 4.44, 2.199], [-1.538, 0.888, 2.83], [-3.076, 3.552, 2.83], [-6.152, -1.776, 2.83], [-7.69, 0.888, 2.83], [-1.538, 6.215, 2.83], [-4.614, 6.215, 2.83], [-4.614, 0.888, 2.83], [-6.152, 3.552, 2.83], [-1.534, 0.886, 4.735], [-3.077, 3.551, 4.722], [-6.152, -1.772, 4.726], [-7.693, 0.885, 4.73], [-1.542, 6.214, 4.725], [-4.613, 6.22, 4.73], [-4.614, 0.889, 4.722], [-6.156, 3.554, 4.727], [-7.686, -0.889, 5.361], [-1.544, 4.439, 5.347], [-4.616, -0.882, 5.348], [-6.154, 1.774, 5.34], [-7.699, 4.445, 5.341], [-3.073, 7.1, 5.361], [-3.074, 1.775, 5.344], [-4.614, 4.442, 5.34], [-7.709, 4.449, 7.228], [-4.618, 4.444, 7.226], [-6.158, 1.776, 7.226], [-3.075, 1.775, 7.231], [-4.618, -0.88, 7.242], [-1.547, 4.438, 7.24], [-7.683, -0.888, 7.271], [-3.074, 7.097, 7.272], [-7.696, 2.676, 7.838], [-6.167, 5.325, 7.835], [-4.617, 2.665, 7.838], [-3.078, 0.004, 7.871], [-1.542, 2.664, 7.871], [-6.144, 0.016, 7.89], [-3.086, 5.311, 7.889], [-9.232, 5.329, 7.912], [-7.699, 2.696, 9.709], [-6.187, 5.317, 9.706], [-4.617, 2.664, 9.713], [-3.081, 0.01, 9.761], [-1.547, 2.665, 9.758], [-3.097, 5.294, 9.83], [-6.136, 0.032, 9.832], [-9.242, 5.333, 9.869], [-1.494, 4.45, 10.404], [-4.602, -0.931, 10.395], [-4.701, 4.412, 10.384], [-6.172, 1.862, 10.388], [-3.113, 7.071, 10.43], [-7.684, -0.844, 10.43], [-7.686, 4.433, 10.472], [-3.101, 1.795, 10.481], [-3.07, -0.525, 12.227], [-1.099, 2.903, 12.229], [-6.287, 5.498, 12.404], [-7.959, 2.682, 12.473], [-5.369, 3.076, 12.401], [-3.164, 1.807, 12.837], [-3.199, 4.912, 12.884], [-5.863, 0.283, 12.873], [-0.141, 0.075, 12.933], [-6.627, 3.842, 14.882], [-3.261, -0.457, 15.071], [-1.23, 3.076, 15.074], [-4.16, 2.392, 14.887], [-1.794, 5.975, 15.137], [-6.032, -1.412, 15.232], [-5.958, 0.986, 15.794], [-3.786, 4.64, 15.826], [-0.414, 0.269, 15.856], [-7.881, 2.253, 17.013], [-5.797, 5.7, 17.016], [-2.314, 1.336, 17.11], [-4.19, -0.005, 17.898], [-2.092, 3.641, 17.852], [-7.824, 4.574, 17.682], [-4.997, 2.842, 17.804], [-2.951, 6.514, 17.83], [-7.121, -0.593, 17.889], [-8.256, 2.444, 20.034], [-6.191, 5.925, 19.993], [-2.589, 1.503, 20.081], [-9.065, 5.272, 19.831], [-5.448, 0.772, 19.926], [-3.464, 4.387, 19.741], [-5.354, 3.084, 20.628], [-3.275, 6.665, 20.648], [-7.335, -0.48, 20.78]]}}, {"contact_face": "(001)", "contact_strains_percent": [2.8, -4.7], "area_angstrom2": 57.4, "formula": "C63Cu26Si65Y16", "electron_barrier_eV": 1.25, "hole_barrier_eV": 1.88, "interface_energy_J_per_m2": 1.22, "rough_electron_barrier_at_the_opposite_face_eV": 1.97, "k_mesh": [4, 4, 1], "largest_force_eV_per_angstrom": 0.081, "relaxation_settled": true, "thickest_mixed_layer_angstrom": 0.4, "contact_atoms": 42, "contact_atoms_over_3.6_angstrom_from_the_semiconductors": 27, "structure_from_the_learned_potential": {"lattice_angstrom": [[-1.538, 7.991, 0.0], [-6.152, -5.327, 0.0], [1.262, -2.31, 37.077]], "species": ["Cu", "Cu", "Cu", "Cu", "Cu", "Cu", "Cu", "Cu", "Y", "Y", "Y", "Y", "C", "C", "C", "C", "C", "C", "C", "Si", "Si", "Si", "Si", "Si", "Si", "Si", "C", "C", "C", "C", "C", "C", "C", "Si", "Si", "Si", "Si", "Si", "Si", "Si", "C", "C", "C", "C", "C", "C", "C", "Si", "Si", "Si", "Si", "Si", "Si", "Si", "C", "C", "C", "C", "C", "C", "C", "Si", "Si", "Si", "Si", "Si", "Si", "Si", "C", "C", "C", "C", "C", "C", "C", "Si", "Si", "Si", "Si", "Si", "Si", "Si", "C", "C", "C", "C", "C", "C", "C", "Si", "Si", "Si", "Si", "Si", "Si", "Si", "C", "C", "C", "C", "C", "C", "C", "Si", "Si", "Si", "Si", "Si", "Si", "Si", "C", "C", "C", "C", "C", "C", "C", "Si", "Si", "Si", "Si", "Si", "Si", "Si", "C", "C", "C", "C", "C", "C", "C", "Si", "Si", "Si", "Si", "Si", "Si", "Si", "Cu", "Si", "Si", "Cu", "Y", "Y", "Y", "Y", "Cu", "Cu", "Cu", "Cu", "Cu", "Cu", "Cu", "Cu", "Y", "Y", "Y", "Y", "Cu", "Cu", "Cu", "Cu", "Cu", "Cu", "Cu", "Cu", "Y", "Y", "Y", "Y"], "cartesian_positions_angstrom": [[-5.506, -3.088, -14.893], [-5.078, 2.628, -14.887], [-1.955, 5.228, -14.868], [-2.524, -0.336, -14.87], [-0.982, 1.049, -13.706], [-6.54, 1.202, -13.701], [-3.687, 4.137, -13.695], [-3.875, -1.898, -13.674], [-3.835, 1.139, -12.412], [-2.907, 6.622, -12.32], [-6.659, -1.568, -12.313], [-6.161, 3.61, -12.163], [-4.62, 2.641, -10.465], [-4.654, -2.689, -10.462], [-6.144, -0.039, -10.446], [-1.55, 7.966, -10.428], [-3.031, 0.003, -10.418], [-1.561, 2.703, -10.396], [-3.069, 5.368, -10.324], [-4.589, -0.914, -9.854], [-6.161, 1.718, -9.82], [-4.589, 4.447, -9.824], [-6.21, -3.561, -9.794], [-3.052, 1.809, -9.76], [-1.565, 4.467, -9.738], [-1.538, -0.847, -9.666], [-4.609, -0.897, -7.913], [-6.151, 1.765, -7.899], [-4.625, 4.432, -7.9], [-6.156, -3.558, -7.883], [-3.081, 1.778, -7.864], [-1.532, 4.442, -7.848], [-1.536, -0.877, -7.807], [-6.154, 3.541, -7.269], [-4.617, 0.874, -7.265], [-6.141, -1.78, -7.26], [-3.088, -1.785, -7.251], [-3.084, 3.557, -7.247], [-1.526, 6.215, -7.229], [-1.539, 0.903, -7.224], [-1.539, 0.894, -5.336], [-3.079, 3.553, -5.35], [-6.147, -1.778, -5.355], [-1.533, 6.216, -5.339], [-3.08, -1.78, -5.351], [-4.614, 0.884, -5.358], [-6.152, 3.548, -5.36], [-6.147, -3.551, -4.728], [-1.536, 4.436, -4.73], [-4.614, -0.889, -4.73], [-6.148, 1.776, -4.729], [-1.54, -0.889, -4.728], [-3.08, 1.777, -4.728], [-4.617, 4.438, -4.73], [-6.152, -3.552, -2.836], [-1.538, 4.44, -2.836], [-4.614, -0.888, -2.836], [-6.152, 1.776, -2.836], [-1.538, -0.888, -2.836], [-3.076, 1.776, -2.836], [-4.614, 4.44, -2.836], [-4.614, -2.664, -2.205], [-6.152, 0.0, -2.205], [-3.076, 0.0, -2.205], [-4.614, 2.664, -2.205], [0.0, 0.0, -2.205], [-1.538, 2.664, -2.205], [-3.076, 5.327, -2.205], [-4.614, -2.664, -0.312], [-6.152, 0.0, -0.312], [-3.076, 0.0, -0.312], [-4.614, 2.664, -0.312], [0.0, 0.0, -0.312], [-1.538, 2.664, -0.312], [-3.076, 5.327, -0.312], [-6.152, -3.552, 0.312], [-1.538, 4.44, 0.312], [-4.614, -0.888, 0.312], [-6.152, 1.776, 0.312], [-1.538, -0.888, 0.312], [-3.076, 1.776, 0.312], [-4.614, 4.44, 0.312], [-6.152, -3.552, 2.199], [-1.538, 4.44, 2.199], [-4.614, -0.888, 2.199], [-6.152, 1.776, 2.199], [-1.538, -0.888, 2.199], [-3.076, 1.776, 2.199], [-4.614, 4.44, 2.199], [-1.538, 0.888, 2.83], [-3.076, 3.552, 2.83], [-6.152, -1.776, 2.83], [-1.538, 6.215, 2.83], [-3.076, -1.776, 2.83], [-4.614, 0.888, 2.83], [-6.152, 3.552, 2.83], [-1.534, 0.892, 4.726], [-3.074, 3.559, 4.732], [-6.153, -1.776, 4.73], [-1.531, 6.212, 4.728], [-3.081, -1.773, 4.729], [-4.612, 0.888, 4.734], [-6.153, 3.548, 4.736], [-6.15, -3.548, 5.355], [-1.532, 4.44, 5.356], [-4.624, -0.889, 5.352], [-6.148, 1.771, 5.358], [-1.533, -0.889, 5.327], [-3.072, 1.783, 5.341], [-4.618, 4.442, 5.347], [-1.531, -0.89, 7.204], [-3.071, 1.784, 7.231], [-4.618, 4.445, 7.241], [-4.632, -0.889, 7.258], [-6.147, -3.542, 7.259], [-6.148, 1.773, 7.27], [-1.53, 4.444, 7.266], [-3.07, -0.006, 7.799], [-1.546, 7.997, 7.853], [-3.08, 5.334, 7.846], [-4.604, 2.676, 7.868], [-1.537, 2.666, 7.881], [-4.606, -2.665, 7.897], [-6.158, 0.005, 7.919], [-3.059, -0.032, 9.657], [-0.017, 0.024, 9.742], [-3.083, 5.336, 9.72], [-4.593, 2.677, 9.778], [-1.555, 2.657, 9.806], [-4.594, -2.665, 9.836], [-6.161, 0.016, 9.918], [-3.094, 1.697, 10.324], [-1.536, -0.88, 10.365], [-4.564, -0.872, 10.402], [-6.161, 1.868, 10.404], [-6.147, -3.555, 10.442], [-1.61, 4.432, 10.472], [-4.584, 4.444, 10.505], [-3.061, 5.536, 12.183], [-3.503, 0.18, 12.395], [-6.248, 2.911, 12.579], [-6.341, -3.19, 12.718], [-6.374, 0.043, 12.997], [-3.163, 2.888, 13.229], [-3.925, -2.5, 13.794], [-1.078, -0.132, 13.992], [-3.938, 0.425, 14.702], [-2.588, 5.127, 14.792], [-5.628, 2.37, 14.761], [-0.798, 3.094, 14.811], [-7.229, 1.153, 16.07], [-4.215, 3.854, 16.037], [-2.353, 1.704, 16.038], [-5.396, -0.924, 16.046], [-5.567, -3.877, 16.936], [-2.542, -1.236, 17.021], [-1.74, 4.113, 17.574], [-4.784, 1.461, 17.545], [-1.568, 7.038, 18.46], [-4.648, 4.355, 18.482], [-5.001, -1.453, 18.479], [-1.881, 1.185, 18.469], [-6.506, -2.805, 19.775], [-3.441, -0.137, 19.778], [-3.119, 5.729, 19.774], [-6.194, 3.027, 19.776], [-6.367, 0.112, 20.749], [-3.255, 2.803, 20.712], [-0.984, 0.155, 21.298], [-4.034, -2.573, 21.286]]}, "structure_relaxed_in_r2scan": {"lattice_angstrom": [[-1.538, 7.991, 0.0], [-6.152, -5.327, 0.0], [1.251, -2.303, 37.121]], "species": ["Cu", "Cu", "Cu", "Cu", "Cu", "Cu", "Cu", "Cu", "Y", "Y", "Y", "Y", "C", "C", "C", "C", "C", "C", "C", "Si", "Si", "Si", "Si", "Si", "Si", "Si", "C", "C", "C", "C", "C", "C", "C", "Si", "Si", "Si", "Si", "Si", "Si", "Si", "C", "C", "C", "C", "C", "C", "C", "Si", "Si", "Si", "Si", "Si", "Si", "Si", "C", "C", "C", "C", "C", "C", "C", "Si", "Si", "Si", "Si", "Si", "Si", "Si", "C", "C", "C", "C", "C", "C", "C", "Si", "Si", "Si", "Si", "Si", "Si", "Si", "C", "C", "C", "C", "C", "C", "C", "Si", "Si", "Si", "Si", "Si", "Si", "Si", "C", "C", "C", "C", "C", "C", "C", "Si", "Si", "Si", "Si", "Si", "Si", "Si", "C", "C", "C", "C", "C", "C", "C", "Si", "Si", "Si", "Si", "Si", "Si", "Si", "C", "C", "C", "C", "C", "C", "C", "Si", "Si", "Si", "Si", "Si", "Si", "Si", "Cu", "Si", "Si", "Cu", "Y", "Y", "Y", "Y", "Cu", "Cu", "Cu", "Cu", "Cu", "Cu", "Cu", "Cu", "Y", "Y", "Y", "Y", "Cu", "Cu", "Cu", "Cu", "Cu", "Cu", "Cu", "Cu", "Y", "Y", "Y", "Y"], "cartesian_positions_angstrom": [[-5.47, -3.124, -14.892], [-5.072, 2.649, -14.894], [-1.97, 5.234, -14.849], [-2.51, -0.357, -14.862], [-0.95, 1.026, -13.736], [-6.576, 1.26, -13.749], [-3.675, 4.12, -13.684], [-3.862, -1.907, -13.68], [-3.847, 1.149, -12.391], [-2.906, 6.654, -12.289], [-6.654, -1.564, -12.297], [-6.16, 3.611, -12.095], [-4.617, 2.642, -10.464], [-4.658, -2.675, -10.452], [-6.142, -0.025, -10.451], [-1.554, 7.977, -10.419], [-3.029, -0.003, -10.426], [-1.56, 2.699, -10.4], [-3.067, 5.367, -10.326], [-4.591, -0.904, -9.839], [-6.161, 1.722, -9.805], [-4.583, 4.453, -9.814], [-6.213, -3.55, -9.775], [-3.045, 1.806, -9.763], [-1.566, 4.468, -9.741], [-1.539, -0.847, -9.657], [-4.61, -0.893, -7.904], [-6.153, 1.767, -7.89], [-4.625, 4.434, -7.897], [-6.158, -3.557, -7.872], [-3.081, 1.777, -7.872], [-1.531, 4.442, -7.852], [-1.536, -0.879, -7.808], [-6.155, 3.543, -7.263], [-4.617, 0.878, -7.261], [-6.142, -1.777, -7.254], [-3.09, -1.783, -7.248], [-3.083, 3.555, -7.251], [-1.527, 6.214, -7.229], [-1.542, 0.902, -7.223], [-1.541, 0.894, -5.335], [-3.08, 3.553, -5.35], [-6.149, -1.777, -5.351], [-1.536, 6.215, -5.338], [-3.08, -1.78, -5.349], [-4.614, 0.884, -5.355], [-6.153, 3.547, -5.356], [-6.148, -3.551, -4.728], [-1.537, 4.437, -4.729], [-4.615, -0.889, -4.729], [-6.149, 1.775, -4.728], [-1.54, -0.889, -4.728], [-3.081, 1.777, -4.728], [-4.618, 4.437, -4.73], [-6.152, -3.552, -2.836], [-1.538, 4.44, -2.836], [-4.614, -0.888, -2.836], [-6.152, 1.776, -2.836], [-1.538, -0.888, -2.836], [-3.076, 1.776, -2.836], [-4.614, 4.44, -2.836], [-4.614, -2.664, -2.205], [-6.152, 0.0, -2.205], [-3.076, 0.0, -2.205], [-4.614, 2.664, -2.205], [0.0, 0.0, -2.205], [-1.538, 2.664, -2.205], [-3.076, 5.327, -2.205], [-4.614, -2.664, -0.312], [-6.152, 0.0, -0.312], [-3.076, 0.0, -0.312], [-4.614, 2.664, -0.312], [0.0, 0.0, -0.312], [-1.538, 2.664, -0.312], [-3.076, 5.327, -0.312], [-6.152, -3.552, 0.312], [-1.538, 4.44, 0.312], [-4.614, -0.888, 0.312], [-6.152, 1.776, 0.312], [-1.538, -0.888, 0.312], [-3.076, 1.776, 0.312], [-4.614, 4.44, 0.312], [-6.152, -3.552, 2.199], [-1.538, 4.44, 2.199], [-4.614, -0.888, 2.199], [-6.152, 1.776, 2.199], [-1.538, -0.888, 2.199], [-3.076, 1.776, 2.199], [-4.614, 4.44, 2.199], [-1.538, 0.888, 2.83], [-3.076, 3.552, 2.83], [-6.152, -1.776, 2.83], [-1.538, 6.215, 2.83], [-3.076, -1.776, 2.83], [-4.614, 0.888, 2.83], [-6.152, 3.552, 2.83], [-1.537, 0.894, 4.723], [-3.075, 3.559, 4.729], [-6.153, -1.774, 4.727], [-1.535, 6.214, 4.725], [-3.082, -1.772, 4.726], [-4.615, 0.889, 4.731], [-6.154, 3.549, 4.73], [-6.15, -3.546, 5.353], [-1.533, 4.442, 5.355], [-4.623, -0.887, 5.355], [-6.152, 1.773, 5.357], [-1.536, -0.885, 5.329], [-3.075, 1.783, 5.341], [-4.62, 4.443, 5.345], [-1.532, -0.883, 7.2], [-3.076, 1.783, 7.225], [-4.621, 4.446, 7.231], [-4.629, -0.886, 7.258], [-6.15, -3.539, 7.25], [-6.153, 1.776, 7.26], [-1.532, 4.445, 7.26], [-3.068, -0.004, 7.817], [-1.549, 8.002, 7.858], [-3.084, 5.34, 7.84], [-4.607, 2.677, 7.866], [-1.545, 2.664, 7.881], [-4.606, -2.662, 7.899], [-6.159, 0.009, 7.922], [-3.052, -0.026, 9.679], [-0.015, 0.029, 9.742], [-3.085, 5.346, 9.7], [-4.598, 2.681, 9.758], [-1.562, 2.657, 9.796], [-4.596, -2.659, 9.833], [-6.162, 0.022, 9.905], [-3.102, 1.712, 10.356], [-1.519, -0.888, 10.392], [-4.57, -0.869, 10.412], [-6.159, 1.877, 10.409], [-6.16, -3.539, 10.431], [-1.624, 4.432, 10.483], [-4.565, 4.45, 10.496], [-3.02, 5.513, 12.217], [-3.48, 0.204, 12.376], [-6.249, 2.863, 12.595], [-6.315, -3.228, 12.694], [-6.362, 0.001, 12.96], [-3.135, 2.885, 13.189], [-3.902, -2.557, 13.805], [-1.079, -0.168, 13.955], [-3.901, 0.371, 14.67], [-2.57, 5.092, 14.824], [-5.64, 2.367, 14.762], [-0.75, 3.037, 14.805], [-7.245, 1.171, 16.089], [-4.242, 3.869, 16.044], [-2.357, 1.693, 16.017], [-5.363, -0.936, 16.036], [-5.585, -3.876, 16.955], [-2.54, -1.223, 17.019], [-1.742, 4.099, 17.551], [-4.774, 1.473, 17.531], [-1.552, 7.029, 18.498], [-4.656, 4.351, 18.509], [-5.004, -1.453, 18.493], [-1.905, 1.206, 18.494], [-6.513, -2.793, 19.793], [-3.456, -0.135, 19.8], [-3.112, 5.713, 19.788], [-6.188, 3.023, 19.807], [-6.379, 0.099, 20.725], [-3.245, 2.812, 20.712], [-0.994, 0.156, 21.316], [-4.027, -2.573, 21.322]]}}], "notes_on_the_results": {"notes": ["the search could add or remove atoms at the chemical potentials given, as if from a reservoir, and the interface energy includes what that gained; had the two crystals been their only source, with pure elements left over, the same cells would give 1.43 J/m², or less if those elements reacted in turn"]}, "run_times": ["structure search with the learned potential PET-MAD, 8 runs (115 to 197 atoms): 441 to 756 s each on 16 vCPUs (AMD EPYC, Intel Xeon).", "r²SCAN relaxation in our DFT code, 4 runs (170 to 197 atoms): 171 to 399 s each on 16 vCPUs (AMD EPYC, Intel Xeon).", "r²SCAN single point in our DFT code (170 atoms): 1,816 s on 16 vCPUs (Intel Xeon).", "r²SCAN single point in our DFT code, 3 runs (170 to 197 atoms): 158 to 307 s each on 16 vCPUs (AMD EPYC, Intel Xeon)."]}